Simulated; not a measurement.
{"material": "amorphous Hf₀.₈Al₀.₂O₁.₁₆N₀.₅ on 4H-SiC", "family": "amorphous insulators on GaN and silicon carbide", "design": {"channel": "4H-SiC", "host": "Hf", "guest": "Al", "share": 0.2, "nitrogen": 0.3}, "what": "one periodic stack of amorphous Hf₀.₈Al₀.₂O₁.₁₆N₀.₅ and 4H-SiC(0001), with two interfaces", "formula": "Al8Hf30C120H24N22O51Si120", "method": "Quenched from the melt with the learned potential PET-MAD, and partly relaxed in r²SCAN with the channel's inner planes held. The barriers use this stack's line-up, HSE06 edges for the channel, and dielectric-dependent PBE0 edges for the vibrating glass. The channel is two mirrored halves, whose backs are capped with hydrogen and face each other across a gap.", "check_against_measurements": {"summary": "Barriers for holes were compared with 18 photoemission values from three groups, mostly of simple oxides on GaN. A change of insulator within one group's values was 0.63 eV off, against 1.03 eV for predicting no change, but among the metal oxides alone it was hardly better than predicting no change. Barriers for electrons failed the same check (1.6 eV off, no better than no change), and oxynitrides, the interface's own dipole and the other properties are unchecked.", "properties": {"barrier for holes": {"bar": "missed, with an error in a change of 0.63 eV, where 0.5 was allowed and predicting no change gives 1.03", "least_change_taken_as_resolved": "0.65 eV"}}, "failed": {"barrier for electrons": "an error in a change of 1.63 eV, against a bar of 0.50 and 1.60 for predicting no change"}}, "known_limit": "Against 12 measured cases on GaN and SiC, ten of this method's conduction edges were within about 0.8 eV, as often high as low. MgO's was about 3 eV too low, and that of an oxide of Al and Ti 1.5 eV too high. So a change in the barrier for electrons between insulators was no better than predicting none.", "caveats": ["By our own rule, a cell is partly crystallised if its cations' strongest Bragg peak is over half a perfect crystal's. Glassy ones have 0.15 to 0.4 of it, and some lie between.", "The hybrid's gaps of these glasses can miss those of real films by about 2 eV either way. Silica's is 9.9 eV against a measured 8.9 (Afanas'ev and Stesmans, 2000), and MgO's barriers on GaN are 2.3 eV for holes and 0.1 for electrons, against a measured 1.2 and 2.8 (Supardan and colleagues, 2019)."], "against_photoemission": "This very pair wasn't compared. In the check's HfO₂ on 4H-SiC, the insulator's conduction edge over the channel's valence edge is 0.23 eV above one group's measured value, and the barrier for holes is 0.57 eV above one group's measured value. Nitrogen moves the valence edge, and this design may miss by another amount.", "quench_ps": 13.8, "partly_crystallised": false, "strongest_bragg_peak_of_the_cations": 0.397, "barriers_ev": {"electrons": 0.14, "holes": 1.043}, "r2scan_gap_at_one_k_point_ev": 2.943, "largest_force_left_ev_angstrom": 0.043, "structure_from_learned_potential": {"lattice_angstrom": [[9.228, 5.328, 0.0], [-9.228, 5.328, 0.0], [0.0, 0.0, 43.525]], "sites_fractional": [["Si", 0.9964, 0.4936, 0.6285], ["Si", 0.1688, 0.8316, 0.6302], ["Si", 0.0067, 0.0009, 0.629], ["Si", 0.1682, 0.334, 0.631], ["Si", 0.3376, 0.6674, 0.63], ["Si", 0.3366, 0.1692, 0.6308], ["Si", 0.5024, 0.501, 0.6314], ["Si", 0.6706, 0.8347, 0.6286], ["Si", 0.5054, 0.0043, 0.6303], ["Si", 0.6685, 0.3354, 0.6299], ["Si", 0.8356, 0.6702, 0.6297], ["Si", 0.8345, 0.1654, 0.6273], ["C", 0.1671, 0.6647, 0.6162], ["C", 0.3345, 0.0007, 0.6166], ["C", 0.1703, 0.1691, 0.616], ["C", 0.3349, 0.4997, 0.6162], ["C", 0.5032, 0.8352, 0.6154], ["C", 0.5005, 0.334, 0.6157], ["C", 0.6679, 0.6669, 0.6154], ["C", 0.8378, 0.9986, 0.6148], ["C", 0.6687, 0.1691, 0.6145], ["C", 0.8345, 0.5025, 0.6153], ["C", 0.0039, 0.8333, 0.6154], ["C", 0.003, 0.3322, 0.6146], ["Si", 0.1667, 0.6665, 0.5721], ["Si", 0.3334, 0.0003, 0.5723], ["Si", 0.1676, 0.1676, 0.5721], ["Si", 0.3336, 0.4997, 0.5724], ["Si", 0.5005, 0.8336, 0.5719], ["Si", 0.4997, 0.3332, 0.5722], ["Si", 0.6664, 0.6662, 0.5719], ["Si", 0.834, 0.9994, 0.5714], ["Si", 0.6665, 0.1671, 0.5716], ["Si", 0.8332, 0.5004, 0.5718], ["Si", 0.0007, 0.833, 0.5717], ["Si", 0.001, 0.3334, 0.5714], ["C", 0.1667, 0.5, 0.5574], ["C", 0.3333, 0.8333, 0.5574], ["C", 0.1667, 1.0, 0.5574], ["C", 0.3333, 0.3333, 0.5574], ["C", 0.5, 0.6667, 0.5574], ["C", 0.5, 0.1667, 0.5574], ["C", 0.6667, 0.5, 0.5574], ["C", 0.8333, 0.8333, 0.5574], ["C", 0.6667, 1.0, 0.5574], ["C", 0.8333, 0.3333, 0.5574], ["C", 0.0, 0.6667, 0.5574], ["C", 0.0, 0.1667, 0.5574], ["Si", 0.1667, 0.5, 0.5139], ["Si", 0.3333, 0.8333, 0.5139], ["Si", 0.1667, 1.0, 0.5139], ["Si", 0.3333, 0.3333, 0.5139], ["Si", 0.5, 0.6667, 0.5139], ["Si", 0.5, 0.1667, 0.5139], ["Si", 0.6667, 0.5, 0.5139], ["Si", 0.8333, 0.8333, 0.5139], ["Si", 0.6667, 1.0, 0.5139], ["Si", 0.8333, 0.3333, 0.5139], ["Si", 0.0, 0.6667, 0.5139], ["Si", 0.0, 0.1667, 0.5139], ["C", 0.1667, 0.6667, 0.4994], ["C", 0.3333, 0.0, 0.4994], ["C", 0.1667, 0.1667, 0.4994], ["C", 0.3333, 0.5, 0.4994], ["C", 0.5, 0.8333, 0.4994], ["C", 0.5, 0.3333, 0.4994], ["C", 0.6667, 0.6667, 0.4994], ["C", 0.8333, 0.0, 0.4994], ["C", 0.6667, 0.1667, 0.4994], ["C", 0.8333, 0.5, 0.4994], ["C", 0.0, 0.8333, 0.4994], ["C", 0.0, 0.3333, 0.4994], ["Si", 0.1667, 0.6667, 0.4561], ["Si", 0.3333, 0.0, 0.4561], ["Si", 0.1667, 0.1667, 0.4561], ["Si", 0.3333, 0.5, 0.4561], ["Si", 0.5, 0.8333, 0.4561], ["Si", 0.5, 0.3333, 0.4561], ["Si", 0.6667, 0.6667, 0.4561], ["Si", 0.8333, 0.0, 0.4561], ["Si", 0.6667, 0.1667, 0.4561], ["Si", 0.8333, 0.5, 0.4561], ["Si", 0.0, 0.8333, 0.4561], ["Si", 0.0, 0.3333, 0.4561], ["C", 1.0, 0.5, 0.4417], ["C", 0.1667, 0.8333, 0.4417], ["C", 0.0, 0.0, 0.4417], ["C", 0.1667, 0.3333, 0.4417], ["C", 0.3333, 0.6667, 0.4417], ["C", 0.3333, 0.1667, 0.4417], ["C", 0.5, 0.5, 0.4417], ["C", 0.6667, 0.8333, 0.4417], ["C", 0.5, 1.0, 0.4417], ["C", 0.6667, 0.3333, 0.4417], ["C", 0.8333, 0.6667, 0.4417], ["C", 0.8333, 0.1667, 0.4417], ["Si", 1.0, 0.5, 0.3982], ["Si", 0.1667, 0.8333, 0.3982], ["Si", 0.0, 0.0, 0.3982], ["Si", 0.1667, 0.3333, 0.3982], ["Si", 0.3333, 0.6667, 0.3982], ["Si", 0.3333, 0.1667, 0.3982], ["Si", 0.5, 0.5, 0.3982], ["Si", 0.6667, 0.8333, 0.3982], ["Si", 0.5, 1.0, 0.3982], ["Si", 0.6667, 0.3333, 0.3982], ["Si", 0.8333, 0.6667, 0.3982], ["Si", 0.8333, 0.1667, 0.3982], ["C", 0.1667, 0.6667, 0.3837], ["C", 0.3333, 0.0, 0.3837], ["C", 0.1667, 0.1667, 0.3837], ["C", 0.3333, 0.5, 0.3837], ["C", 0.5, 0.8333, 0.3837], ["C", 0.5, 0.3333, 0.3837], ["C", 0.6667, 0.6667, 0.3837], ["C", 0.8333, 0.0, 0.3837], ["C", 0.6667, 0.1667, 0.3837], ["C", 0.8333, 0.5, 0.3837], ["C", 0.0, 0.8333, 0.3837], ["C", 0.0, 0.3333, 0.3837], ["H", 0.1667, 0.6667, 0.3592], ["H", 0.3333, 0.0, 0.3592], ["H", 0.1667, 0.1667, 0.3592], ["H", 0.3333, 0.5, 0.3592], ["H", 0.5, 0.8333, 0.3592], ["H", 0.5, 0.3333, 0.3592], ["H", 0.6667, 0.6667, 0.3592], ["H", 0.8333, 0.0, 0.3592], ["H", 0.6667, 0.1667, 0.3592], ["H", 0.8333, 0.5, 0.3592], ["H", 0.0, 0.8333, 0.3592], ["H", 0.0, 0.3333, 0.3592], ["Si", 0.9979, 0.5032, 0.9987], ["Si", 0.1653, 0.839, 0.9998], ["Si", 0.9953, 0.001, 0.0012], ["Si", 0.1648, 0.3368, 0.0004], ["Si", 0.3304, 0.6699, 0.9999], ["Si", 0.3303, 0.1707, 0.9992], ["Si", 0.4983, 0.5026, 0.0011], ["Si", 0.6603, 0.8343, 0.9996], ["Si", 0.4955, 0.004, 0.9987], ["Si", 0.6659, 0.3363, 0.9997], ["Si", 0.8296, 0.6677, 0.9994], ["Si", 0.8313, 0.1708, 0.9992], ["C", 0.1633, 0.6696, 0.0134], ["C", 0.3308, 0.004, 0.0141], ["C", 0.163, 0.1691, 0.0143], ["C", 0.3313, 0.5026, 0.0145], ["C", 0.4964, 0.837, 0.0143], ["C", 0.4992, 0.336, 0.0142], ["C", 0.6645, 0.6691, 0.0143], ["C", 0.8289, 0.0018, 0.0143], ["C", 0.664, 0.1688, 0.0138], ["C", 0.8323, 0.5024, 0.0139], ["C", 0.9969, 0.8342, 0.0144], ["C", 0.9989, 0.3374, 0.0137], ["Si", 0.1659, 0.6672, 0.0574], ["Si", 0.3332, 0.0007, 0.0576], ["Si", 0.1661, 0.1671, 0.0578], ["Si", 0.333, 0.5005, 0.058], ["Si", 0.4995, 0.8343, 0.0576], ["Si", 0.5001, 0.3336, 0.0578], ["Si", 0.6664, 0.6671, 0.0579], ["Si", 0.8323, 0.0004, 0.0577], ["Si", 0.666, 0.1668, 0.0575], ["Si", 0.8334, 0.5004, 0.0576], ["Si", 0.9996, 0.8333, 0.0579], ["Si", 0.9998, 0.334, 0.0576], ["C", 0.1667, 0.5, 0.0722], ["C", 0.3333, 0.8333, 0.0722], ["C", 0.1667, 1.0, 0.0722], ["C", 0.3333, 0.3333, 0.0722], ["C", 0.5, 0.6667, 0.0722], ["C", 0.5, 0.1667, 0.0722], ["C", 0.6667, 0.5, 0.0722], ["C", 0.8333, 0.8333, 0.0722], ["C", 0.6667, 1.0, 0.0722], ["C", 0.8333, 0.3333, 0.0722], ["C", 0.0, 0.6667, 0.0722], ["C", 0.0, 0.1667, 0.0722], ["Si", 0.1667, 0.5, 0.1157], ["Si", 0.3333, 0.8333, 0.1157], ["Si", 0.1667, 1.0, 0.1157], ["Si", 0.3333, 0.3333, 0.1157], ["Si", 0.5, 0.6667, 0.1157], ["Si", 0.5, 0.1667, 0.1157], ["Si", 0.6667, 0.5, 0.1157], ["Si", 0.8333, 0.8333, 0.1157], ["Si", 0.6667, 1.0, 0.1157], ["Si", 0.8333, 0.3333, 0.1157], ["Si", 0.0, 0.6667, 0.1157], ["Si", 0.0, 0.1667, 0.1157], ["C", 0.1667, 0.6667, 0.1302], ["C", 0.3333, 0.0, 0.1302], ["C", 0.1667, 0.1667, 0.1302], ["C", 0.3333, 0.5, 0.1302], ["C", 0.5, 0.8333, 0.1302], ["C", 0.5, 0.3333, 0.1302], ["C", 0.6667, 0.6667, 0.1302], ["C", 0.8333, 0.0, 0.1302], ["C", 0.6667, 0.1667, 0.1302], ["C", 0.8333, 0.5, 0.1302], ["C", 0.0, 0.8333, 0.1302], ["C", 0.0, 0.3333, 0.1302], ["Si", 0.1667, 0.6667, 0.1736], ["Si", 0.3333, 0.0, 0.1736], ["Si", 0.1667, 0.1667, 0.1736], ["Si", 0.3333, 0.5, 0.1736], ["Si", 0.5, 0.8333, 0.1736], ["Si", 0.5, 0.3333, 0.1736], ["Si", 0.6667, 0.6667, 0.1736], ["Si", 0.8333, 0.0, 0.1736], ["Si", 0.6667, 0.1667, 0.1736], ["Si", 0.8333, 0.5, 0.1736], ["Si", 0.0, 0.8333, 0.1736], ["Si", 0.0, 0.3333, 0.1736], ["C", 1.0, 0.5, 0.1879], ["C", 0.1667, 0.8333, 0.1879], ["C", 0.0, 0.0, 0.1879], ["C", 0.1667, 0.3333, 0.1879], ["C", 0.3333, 0.6667, 0.1879], ["C", 0.3333, 0.1667, 0.1879], ["C", 0.5, 0.5, 0.1879], ["C", 0.6667, 0.8333, 0.1879], ["C", 0.5, 1.0, 0.1879], ["C", 0.6667, 0.3333, 0.1879], ["C", 0.8333, 0.6667, 0.1879], ["C", 0.8333, 0.1667, 0.1879], ["Si", 1.0, 0.5, 0.2314], ["Si", 0.1667, 0.8333, 0.2314], ["Si", 0.0, 0.0, 0.2314], ["Si", 0.1667, 0.3333, 0.2314], ["Si", 0.3333, 0.6667, 0.2314], ["Si", 0.3333, 0.1667, 0.2314], ["Si", 0.5, 0.5, 0.2314], ["Si", 0.6667, 0.8333, 0.2314], ["Si", 0.5, 1.0, 0.2314], ["Si", 0.6667, 0.3333, 0.2314], ["Si", 0.8333, 0.6667, 0.2314], ["Si", 0.8333, 0.1667, 0.2314], ["C", 0.1667, 0.6667, 0.2459], ["C", 0.3333, 0.0, 0.2459], ["C", 0.1667, 0.1667, 0.2459], ["C", 0.3333, 0.5, 0.2459], ["C", 0.5, 0.8333, 0.2459], ["C", 0.5, 0.3333, 0.2459], ["C", 0.6667, 0.6667, 0.2459], ["C", 0.8333, 0.0, 0.2459], ["C", 0.6667, 0.1667, 0.2459], ["C", 0.8333, 0.5, 0.2459], ["C", 0.0, 0.8333, 0.2459], ["C", 0.0, 0.3333, 0.2459], ["H", 0.1667, 0.6667, 0.2705], ["H", 0.3333, 0.0, 0.2705], ["H", 0.1667, 0.1667, 0.2705], ["H", 0.3333, 0.5, 0.2705], ["H", 0.5, 0.8333, 0.2705], ["H", 0.5, 0.3333, 0.2705], ["H", 0.6667, 0.6667, 0.2705], ["H", 0.8333, 0.0, 0.2705], ["H", 0.6667, 0.1667, 0.2705], ["H", 0.8333, 0.5, 0.2705], ["H", 0.0, 0.8333, 0.2705], ["H", 0.0, 0.3333, 0.2705], ["Hf", 0.1755, 0.5486, 0.7635], ["O", 0.8312, 0.6844, 0.6679], ["O", 0.9747, 0.3555, 0.7798], ["O", 0.1649, 0.8221, 0.6698], ["O", 0.762, 0.1966, 0.8255], ["Hf", 0.5713, 0.1752, 0.6989], ["Hf", 0.3324, 0.0389, 0.9301], ["N", 0.8246, 0.6642, 0.9595], ["O", 0.9761, 0.6803, 0.9044], ["O", 0.8989, 0.0875, 0.849], ["O", 0.601, 0.3428, 0.8398], ["O", 0.3472, 0.3764, 0.9052], ["Hf", 0.821, 0.0047, 0.9356], ["O", 0.9949, 0.1627, 0.9106], ["O", 0.9916, 0.8805, 0.7885], ["O", 0.2266, 0.179, 0.7274], ["Hf", 0.8106, 0.3771, 0.7592], ["O", 0.5336, 0.8535, 0.7235], ["O", 0.3318, 0.8588, 0.9043], ["O", 0.0578, 0.6389, 0.7752], ["O", 0.9928, 0.5395, 0.8466], ["O", 0.1967, 0.1723, 0.7871], ["Hf", 0.825, 0.5005, 0.9295], ["Hf", 0.9313, 0.7042, 0.7586], ["N", 0.4487, 0.5046, 0.8456], ["Hf", 0.3417, 0.3767, 0.6988], ["O", 0.2961, 0.5173, 0.7954], ["O", 0.6575, 0.5021, 0.9056], ["O", 0.1768, 0.3478, 0.9615], ["O", 0.3728, 0.5205, 0.7331], ["O", 0.0196, 0.9923, 0.667], ["Hf", 0.9974, 0.8392, 0.9346], ["Hf", 0.8358, 0.8847, 0.822], ["Hf", 0.9307, 0.2542, 0.7022], ["O", 0.5159, 0.3434, 0.7219], ["Hf", 0.5607, 0.1609, 0.8181], ["O", 0.7658, 0.5322, 0.7809], ["Hf", 0.0292, 0.0546, 0.7565], ["N", 0.4952, 0.1821, 0.9032], ["O", 0.2352, 0.7267, 0.7304], ["Al", 0.9364, 0.2243, 0.8131], ["N", 0.5155, 0.0059, 0.6694], ["Al", 0.5144, 0.8436, 0.6826], ["N", 0.6322, 0.7118, 0.7925], ["N", 0.3277, 0.1837, 0.9604], ["Al", 0.3317, 0.3433, 0.9453], ["N", 0.6491, 0.827, 0.9599], ["O", 0.1098, 0.3373, 0.8339], ["Al", 0.2948, 0.361, 0.8174], ["Al", 0.3962, 0.8784, 0.7437], ["Al", 0.1232, 0.495, 0.8548], ["N", 0.6691, 0.3458, 0.6688], ["Hf", 0.6464, 0.6595, 0.9315], ["O", 0.6524, 0.8372, 0.8463], ["Hf", 0.545, 0.6958, 0.7498], ["O", 0.6085, 0.2424, 0.7745], ["N", 0.4863, 0.0078, 0.9588], ["O", 0.9931, 0.4977, 0.9601], ["N", 0.8408, 0.3414, 0.9079], ["Al", 0.3581, 0.5385, 0.8819], ["O", 0.8013, 0.6743, 0.8374], ["Hf", 0.0149, 0.3497, 0.9289], ["Hf", 0.4575, 0.7122, 0.8202], ["Hf", 0.4766, 0.3293, 0.877], ["O", 0.1626, 0.854, 0.9614], ["Hf", 0.8566, 0.8869, 0.6979], ["O", 0.8402, 0.1609, 0.664], ["O", 0.8587, 0.5425, 0.7258], ["N", 0.3087, 0.657, 0.8551], ["O", 0.8248, 0.8345, 0.9115], ["N", 0.5066, 0.4993, 0.6709], ["Hf", 0.3954, 0.2099, 0.7604], ["O", 0.0903, 0.4509, 0.7217], ["N", 0.4949, 0.9689, 0.8418], ["O", 0.6733, 0.8427, 0.6677], ["O", 0.9816, 0.9887, 0.9631], ["N", 0.659, 0.0009, 0.9079], ["O", 0.1926, 0.8447, 0.844], ["O", 0.1451, 0.0062, 0.9072], ["Hf", 0.0855, 0.1137, 0.8742], ["N", 0.2775, 0.1948, 0.8484], ["Hf", 0.622, 0.5281, 0.8139], ["O", 0.9927, 0.478, 0.6663], ["Hf", 0.6597, 0.1773, 0.9298], ["O", 0.4896, 0.4985, 0.9623], ["N", 0.01, 0.9292, 0.8497], ["Hf", 0.6906, 0.0287, 0.8619], ["O", 0.1707, 0.3322, 0.6698], ["O", 0.4086, 0.7764, 0.7758], ["N", 0.3456, 0.6789, 0.6698], ["O", 0.4861, 0.6695, 0.9079], ["N", 0.02, 0.8839, 0.7268], ["Al", 0.3342, 0.8382, 0.8637], ["Hf", 0.1878, 0.0123, 0.8201], ["O", 0.6787, 0.3428, 0.9614], ["Hf", 0.2081, 0.9963, 0.7006], ["N", 0.3814, 0.0338, 0.7289], ["Hf", 0.6877, 0.5111, 0.6947], ["O", 0.3645, 0.0559, 0.7939], ["O", 0.4459, 0.3766, 0.7899], ["N", 0.8362, 0.1777, 0.9598], ["O", 0.3289, 0.6747, 0.9625], ["N", 0.7565, 0.24, 0.723], ["O", 0.8994, 0.0633, 0.7912], ["Hf", 0.4644, 0.8252, 0.9333], ["O", 0.7103, 0.7059, 0.7248], ["Hf", 0.9823, 0.71, 0.8585], ["Hf", 0.1602, 0.6316, 0.6901], ["O", 0.158, 0.4548, 0.8934], ["O", 0.3306, 0.1675, 0.6698], ["N", 0.9099, 0.0702, 0.7217]]}, "structure_after_r2scan": {"lattice_angstrom": [[9.228, 5.328, 0.0], [-9.228, 5.328, 0.0], [0.0, 0.0, 43.525]], "sites_fractional": [["Si", 0.9971, 0.4926, 0.6285], ["Si", 0.1683, 0.8291, 0.6302], ["Si", 0.0061, 0.9983, 0.629], ["Si", 0.1682, 0.3313, 0.6307], ["Si", 0.3373, 0.6649, 0.6302], ["Si", 0.3358, 0.1665, 0.6307], ["Si", 0.5023, 0.4981, 0.6315], ["Si", 0.6709, 0.8327, 0.6287], ["Si", 0.5055, 0.0017, 0.6306], ["Si", 0.6686, 0.3323, 0.6301], ["Si", 0.8353, 0.6674, 0.6294], ["Si", 0.835, 0.1639, 0.6277], ["C", 0.1676, 0.6633, 0.6159], ["C", 0.3345, 0.9985, 0.6167], ["C", 0.1699, 0.1666, 0.6158], ["C", 0.335, 0.4977, 0.6162], ["C", 0.5033, 0.833, 0.6154], ["C", 0.5007, 0.3314, 0.6157], ["C", 0.6678, 0.6651, 0.6154], ["C", 0.8378, 0.9973, 0.6149], ["C", 0.6691, 0.1667, 0.6147], ["C", 0.8345, 0.5002, 0.6153], ["C", 0.0036, 0.8312, 0.6153], ["C", 0.0028, 0.3305, 0.6146], ["Si", 0.1668, 0.6662, 0.572], ["Si", 0.3335, 0.9999, 0.5724], ["Si", 0.1675, 0.1671, 0.572], ["Si", 0.3336, 0.4994, 0.5724], ["Si", 0.5005, 0.8332, 0.572], ["Si", 0.4997, 0.3328, 0.5723], ["Si", 0.6663, 0.6659, 0.572], ["Si", 0.834, 0.9992, 0.5715], ["Si", 0.6666, 0.1667, 0.5718], ["Si", 0.8332, 0.5, 0.5719], ["Si", 0.0006, 0.8326, 0.5718], ["Si", 0.0009, 0.333, 0.5715], ["C", 0.1667, 0.5, 0.5574], ["C", 0.3333, 0.8333, 0.5574], ["C", 0.1667, 1.0, 0.5574], ["C", 0.3333, 0.3333, 0.5574], ["C", 0.5, 0.6667, 0.5574], ["C", 0.5, 0.1667, 0.5574], ["C", 0.6667, 0.5, 0.5574], ["C", 0.8333, 0.8333, 0.5574], ["C", 0.6667, 1.0, 0.5574], ["C", 0.8333, 0.3333, 0.5574], ["C", 0.0, 0.6667, 0.5574], ["C", 0.0, 0.1667, 0.5574], ["Si", 0.1667, 0.5, 0.5139], ["Si", 0.3333, 0.8333, 0.5139], ["Si", 0.1667, 1.0, 0.5139], ["Si", 0.3333, 0.3333, 0.5139], ["Si", 0.5, 0.6667, 0.5139], ["Si", 0.5, 0.1667, 0.5139], ["Si", 0.6667, 0.5, 0.5139], ["Si", 0.8333, 0.8333, 0.5139], ["Si", 0.6667, 1.0, 0.5139], ["Si", 0.8333, 0.3333, 0.5139], ["Si", 0.0, 0.6667, 0.5139], ["Si", 0.0, 0.1667, 0.5139], ["C", 0.1667, 0.6667, 0.4994], ["C", 0.3333, 0.0, 0.4994], ["C", 0.1667, 0.1667, 0.4994], ["C", 0.3333, 0.5, 0.4994], ["C", 0.5, 0.8333, 0.4994], ["C", 0.5, 0.3333, 0.4994], ["C", 0.6667, 0.6667, 0.4994], ["C", 0.8333, 0.0, 0.4994], ["C", 0.6667, 0.1667, 0.4994], ["C", 0.8333, 0.5, 0.4994], ["C", 0.0, 0.8333, 0.4994], ["C", 0.0, 0.3333, 0.4994], ["Si", 0.1667, 0.6667, 0.4561], ["Si", 0.3333, 0.0, 0.4561], ["Si", 0.1667, 0.1667, 0.4561], ["Si", 0.3333, 0.5, 0.4561], ["Si", 0.5, 0.8333, 0.4561], ["Si", 0.5, 0.3333, 0.4561], ["Si", 0.6667, 0.6667, 0.4561], ["Si", 0.8333, 0.0, 0.4561], ["Si", 0.6667, 0.1667, 0.4561], ["Si", 0.8333, 0.5, 0.4561], ["Si", 0.0, 0.8333, 0.4561], ["Si", 0.0, 0.3333, 0.4561], ["C", 1.0, 0.5, 0.4417], ["C", 0.1667, 0.8333, 0.4417], ["C", 0.0, 0.0, 0.4417], ["C", 0.1667, 0.3333, 0.4417], ["C", 0.3333, 0.6667, 0.4417], ["C", 0.3333, 0.1667, 0.4417], ["C", 0.5, 0.5, 0.4417], ["C", 0.6667, 0.8333, 0.4417], ["C", 0.5, 1.0, 0.4417], ["C", 0.6667, 0.3333, 0.4417], ["C", 0.8333, 0.6667, 0.4417], ["C", 0.8333, 0.1667, 0.4417], ["Si", 1.0, 0.5, 0.3982], ["Si", 0.1667, 0.8333, 0.3982], ["Si", 0.0, 0.0, 0.3982], ["Si", 0.1667, 0.3333, 0.3982], ["Si", 0.3333, 0.6667, 0.3982], ["Si", 0.3333, 0.1667, 0.3982], ["Si", 0.5, 0.5, 0.3982], ["Si", 0.6667, 0.8333, 0.3982], ["Si", 0.5, 1.0, 0.3982], ["Si", 0.6667, 0.3333, 0.3982], ["Si", 0.8333, 0.6667, 0.3982], ["Si", 0.8333, 0.1667, 0.3982], ["C", 0.1667, 0.6667, 0.3837], ["C", 0.3333, 0.0, 0.3837], ["C", 0.1667, 0.1667, 0.3837], ["C", 0.3333, 0.5, 0.3837], ["C", 0.5, 0.8333, 0.3837], ["C", 0.5, 0.3333, 0.3837], ["C", 0.6667, 0.6667, 0.3837], ["C", 0.8333, 0.0, 0.3837], ["C", 0.6667, 0.1667, 0.3837], ["C", 0.8333, 0.5, 0.3837], ["C", 0.0, 0.8333, 0.3837], ["C", 0.0, 0.3333, 0.3837], ["H", 0.1667, 0.6667, 0.3592], ["H", 0.3333, 0.0, 0.3592], ["H", 0.1667, 0.1667, 0.3592], ["H", 0.3333, 0.5, 0.3592], ["H", 0.5, 0.8333, 0.3592], ["H", 0.5, 0.3333, 0.3592], ["H", 0.6667, 0.6667, 0.3592], ["H", 0.8333, 0.0, 0.3592], ["H", 0.6667, 0.1667, 0.3592], ["H", 0.8333, 0.5, 0.3592], ["H", 0.0, 0.8333, 0.3592], ["H", 0.0, 0.3333, 0.3592], ["Si", 0.9985, 0.5016, 0.9989], ["Si", 0.1656, 0.8375, 0.0], ["Si", 0.9956, 0.9997, 0.0013], ["Si", 0.1653, 0.3355, 0.0005], ["Si", 0.3305, 0.6683, 0.0001], ["Si", 0.3305, 0.169, 0.9993], ["Si", 0.4983, 0.5009, 0.0012], ["Si", 0.6601, 0.8322, 0.9995], ["Si", 0.4956, 0.0021, 0.9986], ["Si", 0.6664, 0.3348, 0.9997], ["Si", 0.83, 0.6659, 0.9994], ["Si", 0.832, 0.1692, 0.9991], ["C", 0.1636, 0.6684, 0.0135], ["C", 0.3311, 0.0025, 0.0142], ["C", 0.1631, 0.1678, 0.0144], ["C", 0.3318, 0.5015, 0.0146], ["C", 0.4966, 0.8354, 0.0143], ["C", 0.4997, 0.3348, 0.0142], ["C", 0.6645, 0.6674, 0.0142], ["C", 0.8292, 0.0003, 0.0142], ["C", 0.6644, 0.1675, 0.0137], ["C", 0.8328, 0.5009, 0.014], ["C", 0.9974, 0.8332, 0.0144], ["C", 0.9995, 0.3361, 0.0138], ["Si", 0.1659, 0.6669, 0.0574], ["Si", 0.3331, 0.0004, 0.0576], ["Si", 0.166, 0.1667, 0.0578], ["Si", 0.3331, 0.5003, 0.058], ["Si", 0.4996, 0.8341, 0.0576], ["Si", 0.5002, 0.3333, 0.0577], ["Si", 0.6664, 0.6668, 0.0578], ["Si", 0.8321, 0.9999, 0.0576], ["Si", 0.666, 0.1664, 0.0574], ["Si", 0.8334, 0.5001, 0.0575], ["Si", 0.9994, 0.8329, 0.0578], ["Si", 0.9998, 0.3337, 0.0576], ["C", 0.1667, 0.5, 0.0722], ["C", 0.3333, 0.8333, 0.0722], ["C", 0.1667, 1.0, 0.0722], ["C", 0.3333, 0.3333, 0.0722], ["C", 0.5, 0.6667, 0.0722], ["C", 0.5, 0.1667, 0.0722], ["C", 0.6667, 0.5, 0.0722], ["C", 0.8333, 0.8333, 0.0722], ["C", 0.6667, 1.0, 0.0722], ["C", 0.8333, 0.3333, 0.0722], ["C", 0.0, 0.6667, 0.0722], ["C", 0.0, 0.1667, 0.0722], ["Si", 0.1667, 0.5, 0.1157], ["Si", 0.3333, 0.8333, 0.1157], ["Si", 0.1667, 1.0, 0.1157], ["Si", 0.3333, 0.3333, 0.1157], ["Si", 0.5, 0.6667, 0.1157], ["Si", 0.5, 0.1667, 0.1157], ["Si", 0.6667, 0.5, 0.1157], ["Si", 0.8333, 0.8333, 0.1157], ["Si", 0.6667, 1.0, 0.1157], ["Si", 0.8333, 0.3333, 0.1157], ["Si", 0.0, 0.6667, 0.1157], ["Si", 0.0, 0.1667, 0.1157], ["C", 0.1667, 0.6667, 0.1302], ["C", 0.3333, 0.0, 0.1302], ["C", 0.1667, 0.1667, 0.1302], ["C", 0.3333, 0.5, 0.1302], ["C", 0.5, 0.8333, 0.1302], ["C", 0.5, 0.3333, 0.1302], ["C", 0.6667, 0.6667, 0.1302], ["C", 0.8333, 0.0, 0.1302], ["C", 0.6667, 0.1667, 0.1302], ["C", 0.8333, 0.5, 0.1302], ["C", 0.0, 0.8333, 0.1302], ["C", 0.0, 0.3333, 0.1302], ["Si", 0.1667, 0.6667, 0.1736], ["Si", 0.3333, 0.0, 0.1736], ["Si", 0.1667, 0.1667, 0.1736], ["Si", 0.3333, 0.5, 0.1736], ["Si", 0.5, 0.8333, 0.1736], ["Si", 0.5, 0.3333, 0.1736], ["Si", 0.6667, 0.6667, 0.1736], ["Si", 0.8333, 0.0, 0.1736], ["Si", 0.6667, 0.1667, 0.1736], ["Si", 0.8333, 0.5, 0.1736], ["Si", 0.0, 0.8333, 0.1736], ["Si", 0.0, 0.3333, 0.1736], ["C", 1.0, 0.5, 0.1879], ["C", 0.1667, 0.8333, 0.1879], ["C", 0.0, 0.0, 0.1879], ["C", 0.1667, 0.3333, 0.1879], ["C", 0.3333, 0.6667, 0.1879], ["C", 0.3333, 0.1667, 0.1879], ["C", 0.5, 0.5, 0.1879], ["C", 0.6667, 0.8333, 0.1879], ["C", 0.5, 1.0, 0.1879], ["C", 0.6667, 0.3333, 0.1879], ["C", 0.8333, 0.6667, 0.1879], ["C", 0.8333, 0.1667, 0.1879], ["Si", 1.0, 0.5, 0.2314], ["Si", 0.1667, 0.8333, 0.2314], ["Si", 0.0, 0.0, 0.2314], ["Si", 0.1667, 0.3333, 0.2314], ["Si", 0.3333, 0.6667, 0.2314], ["Si", 0.3333, 0.1667, 0.2314], ["Si", 0.5, 0.5, 0.2314], ["Si", 0.6667, 0.8333, 0.2314], ["Si", 0.5, 1.0, 0.2314], ["Si", 0.6667, 0.3333, 0.2314], ["Si", 0.8333, 0.6667, 0.2314], ["Si", 0.8333, 0.1667, 0.2314], ["C", 0.1667, 0.6667, 0.2459], ["C", 0.3333, 0.0, 0.2459], ["C", 0.1667, 0.1667, 0.2459], ["C", 0.3333, 0.5, 0.2459], ["C", 0.5, 0.8333, 0.2459], ["C", 0.5, 0.3333, 0.2459], ["C", 0.6667, 0.6667, 0.2459], ["C", 0.8333, 0.0, 0.2459], ["C", 0.6667, 0.1667, 0.2459], ["C", 0.8333, 0.5, 0.2459], ["C", 0.0, 0.8333, 0.2459], ["C", 0.0, 0.3333, 0.2459], ["H", 0.1667, 0.6667, 0.2705], ["H", 0.3333, 0.0, 0.2705], ["H", 0.1667, 0.1667, 0.2705], ["H", 0.3333, 0.5, 0.2705], ["H", 0.5, 0.8333, 0.2705], ["H", 0.5, 0.3333, 0.2705], ["H", 0.6667, 0.6667, 0.2705], ["H", 0.8333, 0.0, 0.2705], ["H", 0.6667, 0.1667, 0.2705], ["H", 0.8333, 0.5, 0.2705], ["H", 0.0, 0.8333, 0.2705], ["H", 0.0, 0.3333, 0.2705], ["Hf", 0.1825, 0.5335, 0.7629], ["O", 0.8302, 0.6773, 0.6676], ["O", 0.9836, 0.3385, 0.7793], ["O", 0.1656, 0.8184, 0.6696], ["O", 0.7665, 0.1883, 0.8244], ["Hf", 0.5774, 0.1696, 0.6994], ["Hf", 0.3321, 0.0362, 0.9306], ["N", 0.8256, 0.6614, 0.9596], ["O", 0.9784, 0.6782, 0.9048], ["O", 0.8993, 0.0778, 0.8491], ["O", 0.6087, 0.3405, 0.841], ["O", 0.3491, 0.3716, 0.9053], ["Hf", 0.8211, 0.0017, 0.9357], ["O", 0.995, 0.1589, 0.9105], ["O", 0.9995, 0.8698, 0.7887], ["O", 0.2281, 0.17, 0.7276], ["Hf", 0.8219, 0.3718, 0.7599], ["O", 0.534, 0.8458, 0.7237], ["O", 0.3307, 0.8533, 0.9044], ["O", 0.0477, 0.6075, 0.7739], ["O", 0.9939, 0.5327, 0.8473], ["O", 0.201, 0.1645, 0.7871], ["Hf", 0.828, 0.4983, 0.9298], ["Hf", 0.9367, 0.6942, 0.7585], ["N", 0.4525, 0.4995, 0.8456], ["Hf", 0.3409, 0.3672, 0.6982], ["O", 0.2962, 0.4983, 0.7957], ["O", 0.6589, 0.4988, 0.9059], ["O", 0.1781, 0.3455, 0.9617], ["O", 0.3711, 0.51, 0.7338], ["O", 0.0175, 0.9884, 0.6668], ["Hf", 0.9982, 0.8376, 0.9348], ["Hf", 0.8371, 0.8754, 0.8225], ["Hf", 0.9349, 0.2442, 0.7028], ["O", 0.5174, 0.3368, 0.7215], ["Hf", 0.5684, 0.161, 0.8184], ["O", 0.7707, 0.5253, 0.781], ["Hf", 0.0325, 0.0441, 0.7567], ["N", 0.4955, 0.1787, 0.904], ["O", 0.2332, 0.7201, 0.7312], ["Al", 0.9408, 0.2129, 0.8132], ["N", 0.5161, 0.0014, 0.6697], ["Al", 0.5148, 0.8384, 0.6828], ["N", 0.6365, 0.7016, 0.7921], ["N", 0.3276, 0.1808, 0.9606], ["Al", 0.3324, 0.3405, 0.9454], ["N", 0.6488, 0.8234, 0.9598], ["O", 0.1103, 0.3261, 0.8352], ["Al", 0.2989, 0.3462, 0.8181], ["Al", 0.3967, 0.8683, 0.7443], ["Al", 0.1244, 0.4873, 0.8549], ["N", 0.6702, 0.3397, 0.6691], ["Hf", 0.6462, 0.6561, 0.9318], ["O", 0.6496, 0.8313, 0.8453], ["Hf", 0.5464, 0.6866, 0.7497], ["O", 0.6167, 0.2393, 0.7742], ["N", 0.4862, 0.0041, 0.9587], ["O", 0.9942, 0.4949, 0.9603], ["N", 0.8428, 0.3387, 0.9084], ["Al", 0.3604, 0.5334, 0.882], ["O", 0.8041, 0.6679, 0.8385], ["Hf", 0.0174, 0.3467, 0.9291], ["Hf", 0.4559, 0.6885, 0.8204], ["Hf", 0.4834, 0.3272, 0.8779], ["O", 0.1627, 0.852, 0.9617], ["Hf", 0.8578, 0.8789, 0.6978], ["O", 0.8405, 0.1579, 0.6646], ["O", 0.8583, 0.5336, 0.7255], ["N", 0.3112, 0.6518, 0.855], ["O", 0.8247, 0.8305, 0.9119], ["N", 0.506, 0.4932, 0.671], ["Hf", 0.4013, 0.204, 0.7606], ["O", 0.094, 0.4416, 0.7211], ["N", 0.4984, 0.9799, 0.8447], ["O", 0.6732, 0.8384, 0.6676], ["O", 0.9818, 0.9861, 0.9633], ["N", 0.6588, 0.9966, 0.9082], ["O", 0.195, 0.8345, 0.8433], ["O", 0.1463, 0.0033, 0.9073], ["Hf", 0.0881, 0.1109, 0.8739], ["N", 0.2805, 0.1894, 0.848], ["Hf", 0.6307, 0.5207, 0.8139], ["O", 0.9951, 0.4792, 0.6661], ["Hf", 0.6608, 0.1745, 0.9297], ["O", 0.4896, 0.4956, 0.9625], ["N", 0.0149, 0.9246, 0.8497], ["Hf", 0.6917, 0.022, 0.8621], ["O", 0.1718, 0.3278, 0.6694], ["O", 0.4064, 0.7584, 0.7758], ["N", 0.3445, 0.676, 0.6699], ["O", 0.4863, 0.6654, 0.908], ["N", 0.0207, 0.8741, 0.7263], ["Al", 0.338, 0.8339, 0.8638], ["Hf", 0.193, 0.0041, 0.8203], ["O", 0.6803, 0.34, 0.9615], ["Hf", 0.2114, 0.9911, 0.7007], ["N", 0.3845, 0.0262, 0.7291], ["Hf", 0.6894, 0.5055, 0.6949], ["O", 0.3718, 0.0507, 0.794], ["O", 0.4523, 0.3655, 0.7911], ["N", 0.8379, 0.175, 0.9598], ["O", 0.3286, 0.6717, 0.9628], ["N", 0.7632, 0.2345, 0.7234], ["O", 0.9028, 0.0504, 0.7916], ["Hf", 0.4623, 0.8204, 0.9334], ["O", 0.7089, 0.6964, 0.7241], ["Hf", 0.9869, 0.7049, 0.859], ["Hf", 0.1601, 0.627, 0.6906], ["O", 0.1608, 0.4501, 0.8935], ["O", 0.3287, 0.1642, 0.6697], ["N", 0.911, 0.0596, 0.7223]]}, "definitions": "The barrier for holes is the channel's valence edge less the insulator's, and that for electrons is the insulator's conduction edge less the channel's. By our own rule, the glass's valence edge passes over one filled level for every 20 anions, which in oxides usually puts it 0.2 to 0.7 eV under the highest, and with nitrogen can put it further. Its conduction edge passes over up to as many empty levels that are spread over fewer than ten atoms.", "run_times": ["r²SCAN and HSE06 on the channel's crystal (8 atoms): 8 s on 16 vCPUs (Intel Xeon).", "melt, quench and vibrations of the glass with PET-MAD, 6 runs (106 atoms): 945 to 2,847 s each on 4 vCPUs (AMD EPYC, Intel Xeon).", "r²SCAN relaxation of the glass in the DFT code, 6 runs (106 atoms): 215 to 670 s each on 16 vCPUs (AMD EPYC, Intel Xeon).", "levels of the glass in the DFT code, once with HSE06 and twice with dielectric-dependent PBE0, 6 runs (106 atoms): 436 to 1,176 s each on 16 vCPUs (AMD EPYC, Intel Xeon).", "melt and quench of the insulator on the channel with PET-MAD, 10 runs (279 atoms): 593 to 1,929 s each on 16 vCPUs (AMD EPYC, Intel Xeon).", "r²SCAN relaxation of the stack in the DFT code, 10 runs (375 atoms): 245 to 558 s each on 16 vCPUs (AMD EPYC, Intel Xeon)."]}